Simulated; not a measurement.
{"material": "amorphous Ge₄₀S₃₃Te₂₇", "nominal_atomic_percent": {"Ge": 40.0, "S": 33.0, "Te": 27.0}, "how_its_cells_were_made": "A learned potential (a NEP) cooled 6 melts of about 100 atoms (starting temperature 1200 K) at 0.7 K/ps, under 0.3 GPa, and another, PET-MAD, annealed them. VASP, in r²SCAN+rVV10 without spin, then relaxed each glass's atoms and volume at 0 K. The melts were cooled under a load, which was chosen to bring six trial glasses near their measured densities. So fast a quench leaves more disorder than a real glass has, and the composition may really crystallise or unmix.", "cell": "Number 4 of 6. One cell's values scatter about the glass's.", "atoms_in_the_cell": {"Ge": 40, "S": 33, "Te": 27}, "structure": {"method": "A learned potential's quench, last relaxed in r²SCAN+rVV10 by our DFT code.", "cubic_cell_side_angstrom": 14.185, "positions_angstrom": {"Ge": [[12.28, 2.71, 5.96], [8.62, 6.03, 8.13], [2.56, 2.87, 1.93], [9.78, 3.03, 13.23], [13.19, 9.99, 14.18], [2.35, 2.6, 5.48], [0.6, 13.21, 13.33], [5.04, 7.16, 3.61], [5.58, 8.36, 13.4], [12.0, 9.47, 11.46], [2.57, 9.5, 12.05], [1.19, 12.13, 2.09], [2.1, 5.89, 12.66], [12.29, 8.94, 2.09], [10.18, 2.77, 4.54], [1.21, 12.47, 4.6], [8.06, 0.36, 10.54], [3.98, 8.6, 10.26], [7.29, 2.97, 6.64], [1.55, 7.98, 2.05], [10.62, 6.01, 10.97], [7.66, 14.16, 0.62], [6.31, 13.56, 4.01], [11.34, 11.45, 7.28], [2.01, 0.59, 7.04], [3.07, 6.37, 0.8], [5.63, 10.27, 4.97], [14.09, 4.92, 7.93], [12.86, 0.31, 5.87], [4.94, 1.57, 9.77], [2.62, 5.07, 10.28], [6.79, 11.0, 1.36], [12.0, 3.81, 2.26], [0.9, 2.78, 13.51], [10.65, 7.34, 7.34], [9.11, 6.94, 14.09], [9.93, 11.55, 10.52], [5.71, 4.72, 5.92], [9.57, 6.54, 4.54], [0.09, 10.28, 5.1]], "S": [[0.15, 4.84, 13.16], [12.41, 10.32, 3.89], [3.52, 4.31, 6.42], [0.43, 2.28, 1.47], [0.07, 0.14, 4.13], [11.67, 6.43, 5.57], [7.86, 12.23, 10.74], [2.7, 5.02, 2.57], [6.16, 12.73, 14.07], [6.79, 8.61, 4.04], [10.16, 9.45, 9.98], [11.26, 12.96, 5.59], [1.18, 10.01, 1.04], [1.05, 7.91, 12.54], [9.04, 3.86, 7.69], [5.9, 0.53, 11.46], [3.4, 1.71, 3.66], [2.35, 13.33, 0.59], [4.08, 9.99, 13.67], [1.02, 3.71, 9.64], [5.02, 7.1, 11.63], [12.39, 3.34, 8.06], [9.77, 4.57, 3.24], [6.22, 5.15, 3.81], [5.32, 6.83, 0.98], [8.26, 1.74, 5.02], [14.12, 14.15, 7.68], [11.36, 4.16, 0.11], [8.49, 6.37, 10.37], [2.96, 13.06, 5.87], [11.0, 12.83, 9.01], [11.11, 7.27, 12.8], [11.1, 11.5, 12.43]], "Te": [[9.79, 8.31, 2.29], [13.51, 6.67, 2.16], [6.22, 6.78, 7.45], [13.8, 1.08, 12.05], [11.09, 1.28, 2.67], [3.85, 9.67, 6.81], [2.47, 7.15, 8.71], [12.97, 12.54, 0.98], [9.67, 0.41, 13.15], [13.64, 10.19, 7.6], [6.23, 0.86, 7.64], [7.18, 11.99, 6.09], [12.41, 6.96, 9.3], [7.94, 9.23, 13.08], [1.09, 11.54, 11.37], [7.29, 3.75, 13.4], [9.55, 9.66, 6.55], [1.92, 8.44, 4.63], [5.03, 4.09, 10.34], [10.86, 3.43, 10.92], [5.46, 10.35, 9.02], [6.84, 2.32, 1.5], [3.53, 2.61, 13.73], [0.15, 3.92, 4.8], [8.6, 12.77, 2.62], [2.78, 0.24, 9.49], [4.54, 11.61, 3.05]]}}, "density": {"method": "The volume that VASP's r²SCAN+rVV10 gave after the learned potential's quench.", "known_error": "It was about 4% under the measured density in 32 chalcogenide glasses and films.", "g_per_cm3": 4.31}, "thermal_conductivity": {"method": "Calculated by the harmonic theory of Allen and Feldman, in r²SCAN+rVV10 without spin, by our plane-wave PAW DFT code. That relaxed the cell's atoms again at its volume, to 0.003 eV/Å, and found its force constants by perturbation theory, at 300 eV and Γ. They were interpolated to 4×4×4 wavevectors, with the long-ranged forces of the Born charges. A mode's diffusivity sums its couplings to the others by the heat flux, and we gave that sum's delta function a Gaussian's standard deviation of 0.46 meV, which is four spacings of the lower half of the modes. The modes have Bose–Einstein statistics, and the structure is frozen at every temperature. Anharmonicity, the long free paths of sound waves, any electrons' heat and a film's interfaces are left out.", "known_error": "It usually reads low, and it failed its check on changes. For about 35 chalcogenide glasses and films at room temperature, it gave a median of about 0.75 of the measured value, and 0.6 to 1.15 for eight in ten. Most bulk selenides read about 0.7, as did Ge₂Sb₂Te₅, the best-measured film, while one laboratory's films and two Te-rich glasses mostly read high. It followed the changes among bulk Ge–Ga–Se glasses, but among like tellurides it did worse than assuming none. Other temperatures are unchecked, and many such glasses soften or crystallise below 600 K.", "at_300_k_w_per_m_k": 0.168, "along_x_y_and_z_at_300_k_w_per_m_k": [0.141, 0.185, 0.177], "by_temperature_w_per_m_k": {"100 K": 0.147, "150 K": 0.158, "200 K": 0.163, "250 K": 0.166, "300 K": 0.168, "400 K": 0.169, "500 K": 0.17, "600 K": 0.171}}, "dielectric_response": {"method": "Perturbation theory in r²SCAN+rVV10 by our DFT code, on one shifted k-point, with the ions' part from the harmonic modes at Γ. One soft mode can dominate that part in a cell.", "known_error": "These weren't checked against measurements, and defect levels in a quenched cell's gap can inflate them. In 99 chalcogenide cells the electronic constant was a median 6% above that of a method in VASP, and the static one 9%. In this cell, the program warned that the k-points may be too few for this response.", "electronic_dielectric_constant": 10.4, "static_dielectric_constant": 15.7, "mean_born_charges_e": {"Ge": 2.28, "S": -1.96, "Te": -0.99}}, "run_times": ["r²SCAN+rVV10 relaxation, perturbation theory with a field and Allen–Feldman sums in our DFT code (100 atoms): 753 s on 16 vCPUs (AMD EPYC)."]}